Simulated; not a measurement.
{"formula": "InSbTe2", "space_group": "P2_1/m", "property": "one free layer's structure and bands, and the energy to peel it off the crystal", "method": {"name": "r²SCAN+rVV10", "program": "dft", "known_error": "In our tests its exfoliation energies lay within the wide scatter of measurements for three crystals and 35% under the one measurement for a fourth, and of gapless layers only graphene has been compared, whose work function it put 0.3 eV too low."}, "notes": ["The layer's values leave out spin–orbit coupling.", "The layer was relaxed with about 14 Å of vacuum between its images, keeping its symmetry, and wasn't tested for distortions or unstable vibrations. Its cell is converged to about 0.3% by its stress, with any steps made between relaxations in fixed cells.", "The space group and the ground state are the bulk crystal's, as are the sizes of the errors in the later notes, though their warnings about the method hold for the layer too."], "caution": "Some of these results are doubtful; see the notes after them.", "values": {"exfoliation_energy_meV_per_Å2": 29.8, "exfoliation_energy_meV_per_atom": 74, "layer_band_gap_eV": 0.0, "layer_states_at_fermi_level_per_eV_per_atom": 0.17, "layer_band_overlap_eV": 0.58, "layer_work_function_eV": 4.01, "layer_magnetic_order": "none", "layer_thickness_between_outermost_nuclei_Å": 9.33, "layer_strain_when_freed_percent": 0.0, "layer_spacing_in_the_crystal_Å": 12.61, "shortest_contact_between_layers_Å": 3.94}, "structure": {"free_layer": {"layer_group_in_its_standard_setting": "p4/nmm", "cell": {"a": 4.458, "b": 4.458, "gamma": 90.0}, "columns": ["element", "x", "y", "height_Å"], "atoms": [["In", 0.5, 0.5, -4.575], ["In", 0.0, 0.0, 4.575], ["Sb", 0.0, 0.0, -1.819], ["Sb", 0.5, 0.5, 1.819], ["Te", 0.0, 0.0, -4.663], ["Te", 0.5, 0.5, -1.528], ["Te", 0.0, 0.0, 1.528], ["Te", 0.5, 0.5, 4.663]], "relaxed_in": "r²SCAN+rVV10"}, "bulk_crystal": {"cell": {"a": 4.458, "b": 4.457, "c": 12.799, "beta": 99.96}, "sites": [["In", "2e", 0.0658, 0.25, 0.1288], ["Sb", "2e", 0.3209, 0.25, 0.6427], ["Te", "2e", 0.1882, 0.25, 0.3755], ["Te", "2e", 0.4322, 0.25, 0.8671]], "relaxed_in": "r²SCAN+rVV10", "starting_structure": "a calculated one from the Alexandria database"}}, "ground_state": {"method": "r²SCAN+rVV10", "program": "dft", "energy_above_hull_meV_per_atom": 108, "magnetic_order": "none"}, "notes_on_the_results": {"notes": ["The layer's bands overlap only slightly, and the method makes gaps too narrow, so the real layer may have one.", "The shortest contact between the crystal's layers is In–In, which may be partly a chemical bond, unlike those in the van der Waals crystals of our tests.", "The remaining notes are on the crystal's structure and ground state.", "The crystal's structure is within 0.1 Å of space group Cmcm.", "Another structure of this formula, one built by analogy with a form of TlSbTe₂, in space group R-3m, lies 20 meV per atom below the crystal."]}, "run_times": {"this_property": ["r²SCAN+rVV10 single point, 4 runs (8 atoms): from 10 s (169 k-points, cell with vacuum) to 61 s (1,014 k-points) on 16 vCPUs (AMD EPYC), summing to 2.1 min.", "r²SCAN+rVV10 single point (8 atoms, 169 k-points, cell with vacuum): 18 s on 4 vCPUs (AMD EPYC).", "r²SCAN+rVV10 relaxation in a fixed cell, 2 runs (8 atoms, 169 k-points, cell with vacuum): 18 s (5 steps) and 23 s (6 steps) on 16 vCPUs (AMD EPYC).", "r²SCAN+rVV10 single point with band energies, 4 runs (8 atoms, 169 k-points, cell with vacuum): from 9 s (bands at 17 k-points) to 17 s (bands at 177 k-points) on 16 vCPUs (AMD EPYC), summing to 53 s.", "Together these used 60 vCPU-minutes."]}}